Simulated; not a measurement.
{"material": "Ta₂AlC on AlGaAs₂(110)", "family": "metallic compounds on III–V and II–VI semiconductors", "design": {"semiconductor": "AlGaAs2", "face": "(110)", "contact": "Ta2AlC"}, "name": "Ta₂AlC on AlGaAs₂(110)", "semiconductor": "AlGaAs2", "semiconductor_face": "(110)", "contact": "Ta2AlC", "contact_structure": "MAX phase", "contact_space_group": "P6_3/mmc", "spin": "none, so any magnetic order is left out", "terminating_element": null, "segregated_element": null, "method": "Periodic cells of alternating semiconductor and contact, each with two interfaces and its own orientation of the contact, which takes the strain. The learned potential PET-MAD chose each cell's endings and arrangement. Our DFT code then relaxed all but the semiconductor's middle in r²SCAN (PAW, 480 eV). A barrier joins r²SCAN's Fermi level to the bulk's HSE06 band edges through the electrostatic potential in that middle, with spin–orbit coupling in the valence edge. It and the interface energy are means of the cell's two interfaces. The interface energy is against the bulk semiconductor and the strained contact, whose strain energy is the learned potential's, at the chemical potentials given, which are in the middle of any range that is left free, and against the pure element for any added atoms. That with no reservoir has each cell at the potentials that favour it least, of those that the two crystals allow with the difference between the two mixed elements held as given. A relaxation has settled once its forces are under 0.12 eV/Å and the next step promises under 0.03 eV, or once they are under 0.35 eV/Å and two steps have gained under 0.03 eV.", "check_against_measurements": {"summary": "This method failed its comparison with measurements on such contacts. Against 47 published barriers of cleanly laid contacts on III–V crystals, nearly all pure metals and two on an antimony-covered face, it was 0.30 eV off (root mean square), and 0.19 eV too low on average. The difference between two contacts on one crystal was 0.22 eV off, which is worse than the 0.17 eV of predicting none, though the difference between two semiconductors under one metal did beat that. These compounds, the ordered alloys and interface energies are unchecked. So these values are this method's, and aren't known to be a real contact's.", "properties": {}}, "notes": ["arsenic's chemical potential is against its layers as r²SCAN relaxed them, which lie much further apart than in grey arsenic", "every interface is clean and at 0 K; the search lets the outer 3 to 4 Å of each crystal mix, which for a reactive metal can take up most or all of the contact, as that may be only 11 Å thick", "the search is short and can miss the lowest arrangement, and the barriers have no image lowering or band bending", "the k-mesh is shifted to leave out the zone's centre, so states at a band's very edge aren't sampled; a negative barrier means that the Fermi level lies in the band, and its size is rough", "VASP supplied the band edges' small steps from the k-mesh to the true extrema, and the spin–orbit shift", "the two mixed elements' chemical potentials differ as the energies of formation of AlAs and GaAs do, or as nearly as the contact allows", "AlGaAs₂ is an ordered crystal, which stands for the alloy with equal parts", "a parent compound's calculated gap is 0.2 to 0.4 eV too narrow, so this crystal's is probably narrower than the real alloy's"], "electron_barrier_eV": 0.51, "hole_barrier_eV": 1.23, "hse06_band_gap_eV": 1.74, "interface_energy_J_per_m2": 0.62, "interface_energy_with_no_reservoir_J_per_m2": 1.11, "values_are": "means over the cells", "cells_without_a_result": 0, "barrier_standard_error_eV": 0.11, "barrier_standard_error_is": "from these cells' scatter", "chemical_potentials_against_the_elements_eV": {"Al": -0.79, "Ga": -0.45, "As": -0.45, "Ta": -0.42, "C": -0.85}, "cells": [{"contact_face": "(0001)", "contact_strains_percent": [3.7, -2.6], "area_angstrom2": 91.0, "formula": "C33Al50As62Ga32Ta66", "electron_barrier_eV": 0.42, "hole_barrier_eV": 1.32, "interface_energy_J_per_m2": 0.68, "k_mesh": [4, 2, 1], "largest_force_eV_per_angstrom": 0.021, "relaxation_settled": true, "thickest_mixed_layer_angstrom": 0.0, "contact_atoms": 121, "contact_atoms_over_3.6_angstrom_from_the_semiconductors": 86, "structure_from_the_learned_potential": {"lattice_angstrom": [[8.029, 0.0, 0.0], [0.0, 11.333, 0.0], [-0.757, -1.95, 49.198]], "species": ["Ta", "Ta", "Ta", "Ta", "Ta", "Ta", "Ta", "Ta", "Ta", "Ta", "Ta", "C", "C", "C", "C", "C", "C", "C", "C", "C", "C", "C", "Ta", "Ta", "Ta", "Ta", "Ta", "Ta", "Ta", "Ta", "Ta", "Ta", "Ta", "As", "As", "As", "As", "As", "Ga", "Ga", "Ga", "Ga", "Al", "Al", "Al", "As", "Al", "As", "As", "As", "As", "As", "As", "As", "Ga", "Ga", "Ga", "Ga", "Al", "Al", "Al", "Al", "As", "As", "As", "As", "Ga", "As", "Ga", "As", "Ga", "As", "Ga", "As", "Al", "Al", "Al", "Al", "As", "As", "As", "As", "Ga", "As", "Ga", "As", "Ga", "As", "Ga", "As", "Al", "Al", "Al", "Al", "As", "As", "As", "As", "Ga", "As", "Ga", "As", "Ga", "As", "Ga", "As", "Al", "Al", "Al", "Al", "As", "As", "As", "As", "Ga", "As", "Ga", "As", "Ga", "As", "Ga", "As", "As", "As", "As", "As", "Al", "Al", "Al", "Al", "Ga", "Ga", "As", "As", "Ga", "Ga", "As", "As", "As", "As", "As", "Al", "As", "Al", "Al", "Al", "Ga", "Ga", "As", "Ga", "Ga", "As", "As", "As", "As", "Ta", "Ta", "Ta", "Ta", "Ta", "Ta", "Ta", "Ta", "Ta", "Ta", "Ta", "C", "C", "C", "C", "C", "C", "C", "C", "C", "C", "C", "Ta", "Ta", "Ta", "Ta", "Ta", "Ta", "Ta", "Ta", "Ta", "Ta", "Ta", "Al", "Al", "Al", "Al", "Al", "Al", "Al", "Al", "Al", "Al", "Al", "Ta", "Ta", "Ta", "Ta", "Ta", "Ta", "Ta", "Ta", "Ta", "Ta", "Ta", "C", "C", "C", "C", "C", "C", "C", "C", "C", "C", "C", "Ta", "Ta", "Ta", "Ta", "Ta", "Ta", "Ta", "Ta", "Ta", "Ta", "Ta", "Al", "Al", "Al", "Al", "Al", "Al", "Al", "Al", "Al", "Al", "Al"], "cartesian_positions_angstrom": [[2.148, 3.826, -18.947], [7.943, 5.918, -18.916], [5.068, 4.892, -18.916], [7.263, 2.773, -18.893], [2.877, 6.958, -18.882], [4.325, 1.762, -18.872], [0.685, 8.998, -18.846], [6.53, 11.037, -18.847], [5.779, 7.961, -18.85], [1.426, 0.71, -18.848], [3.596, 10.0, -18.818], [1.67, 5.555, -17.718], [6.754, 4.53, -17.697], [3.878, 3.494, -17.676], [6.077, 1.44, -17.659], [0.952, 2.446, -17.642], [4.604, 6.623, -17.608], [7.491, 7.595, -17.595], [2.39, 8.648, -17.585], [0.228, 10.72, -17.582], [3.138, 0.389, -17.562], [5.322, 9.673, -17.55], [0.47, 4.221, -16.545], [3.402, 5.187, -16.501], [1.194, 7.228, -16.417], [5.618, 3.142, -16.412], [2.627, 2.161, -16.396], [7.045, 9.32, -16.376], [4.884, 11.45, -16.38], [7.774, 1.096, -16.287], [4.105, 8.315, -16.268], [6.283, 6.189, -16.276], [1.921, 10.359, -16.247], [2.115, 4.12, -14.565], [5.939, 8.015, -14.384], [2.198, 8.257, -14.367], [5.897, 1.544, -14.303], [1.683, 0.986, -14.232], [4.827, 4.814, -14.26], [7.672, 5.227, -14.195], [7.707, 10.691, -14.157], [3.788, 10.603, -14.146], [2.034, 2.865, -12.292], [6.047, 2.654, -12.015], [5.98, 8.525, -11.961], [7.965, 4.173, -12.014], [1.999, 8.602, -11.956], [4.163, 4.139, -12.0], [7.965, 9.919, -11.892], [4.01, 9.946, -11.85], [2.009, 1.511, -10.137], [2.0, 7.01, -10.106], [6.016, 7.046, -10.044], [6.049, 1.386, -9.969], [4.041, 5.622, -10.037], [8.002, 5.62, -10.021], [0.049, 11.385, -9.949], [3.986, 11.428, -9.936], [2.015, 8.451, -8.058], [2.003, 2.822, -8.049], [6.023, 8.503, -8.033], [6.022, 2.852, -8.006], [4.0, 9.898, -8.028], [4.004, 4.233, -8.023], [0.027, 9.886, -8.023], [0.003, 4.235, -8.013], [8.029, 0.0, -6.022], [6.022, 7.089, -6.022], [8.029, 5.667, -6.022], [6.022, 1.422, -6.022], [4.015, 0.0, -6.022], [2.007, 7.089, -6.022], [4.015, 5.667, -6.022], [2.007, 1.422, -6.022], [6.022, 8.5, -4.015], [6.022, 2.833, -4.015], [2.007, 8.5, -4.015], [2.007, 2.833, -4.015], [8.029, 9.911, -4.015], [8.029, 4.245, -4.015], [4.015, 9.911, -4.015], [4.015, 4.245, -4.015], [8.029, 0.0, -2.007], [6.022, 7.089, -2.007], [8.029, 5.667, -2.007], [6.022, 1.422, -2.007], [4.015, 0.0, -2.007], [2.007, 7.089, -2.007], [4.015, 5.667, -2.007], [2.007, 1.422, -2.007], [6.022, 8.5, 0.0], [6.022, 2.833, 0.0], [2.007, 8.5, 0.0], [2.007, 2.833, 0.0], [8.029, 9.911, 0.0], [8.029, 4.245, 0.0], [4.015, 9.911, 0.0], [4.015, 4.245, 0.0], [8.029, 0.0, 2.007], [6.022, 7.089, 2.007], [8.029, 5.667, 2.007], [6.022, 1.422, 2.007], [4.015, 0.0, 2.007], [2.007, 7.089, 2.007], [4.015, 5.667, 2.007], [2.007, 1.422, 2.007], [6.022, 8.5, 4.015], [6.022, 2.833, 4.015], [2.007, 8.5, 4.015], [2.007, 2.833, 4.015], [8.029, 9.911, 4.015], [8.029, 4.245, 4.015], [4.015, 9.911, 4.015], [4.015, 4.245, 4.015], [8.029, 0.0, 6.022], [6.022, 7.089, 6.022], [8.029, 5.667, 6.022], [6.022, 1.422, 6.022], [4.015, 0.0, 6.022], [2.007, 7.089, 6.022], [4.015, 5.667, 6.022], [2.007, 1.422, 6.022], [0.002, 4.168, 7.998], [3.992, 4.188, 8.0], [0.008, 9.955, 8.057], [4.015, 9.94, 8.057], [6.035, 8.553, 7.986], [2.004, 8.537, 8.004], [6.006, 2.789, 8.056], [2.002, 2.759, 8.072], [4.021, 5.73, 9.868], [0.026, 5.668, 9.894], [6.051, 7.031, 9.891], [1.988, 7.089, 9.98], [4.002, 11.317, 10.104], [7.992, 11.324, 10.11], [6.003, 1.416, 10.152], [1.996, 1.395, 10.188], [4.123, 4.407, 11.875], [0.046, 4.357, 11.941], [3.976, 9.641, 11.958], [5.974, 8.261, 11.94], [7.87, 9.761, 12.025], [2.11, 3.048, 12.015], [1.875, 8.368, 12.048], [6.082, 2.966, 12.052], [3.97, 5.318, 14.116], [0.019, 5.229, 14.194], [1.88, 7.087, 14.205], [4.209, 10.096, 14.276], [7.298, 10.472, 14.276], [6.081, 7.324, 14.304], [6.227, 2.419, 14.43], [2.478, 3.004, 14.443], [1.868, 11.347, 14.486], [2.129, 4.998, 16.26], [7.971, 7.062, 16.273], [5.783, 9.116, 16.316], [4.34, 2.938, 16.303], [5.057, 6.045, 16.403], [7.208, 3.92, 16.406], [6.459, 0.822, 16.415], [2.824, 8.086, 16.421], [1.398, 1.84, 16.434], [0.652, 10.148, 16.519], [3.549, 11.118, 16.546], [0.924, 3.632, 17.581], [6.777, 5.686, 17.586], [3.826, 4.638, 17.587], [1.648, 6.698, 17.603], [4.571, 7.743, 17.62], [7.468, 8.728, 17.64], [3.103, 1.573, 17.638], [6.02, 2.563, 17.662], [5.302, 10.8, 17.698], [0.161, 0.502, 17.696], [2.38, 9.775, 17.723], [0.46, 5.351, 18.841], [2.628, 3.299, 18.861], [5.548, 4.304, 18.86], [3.356, 6.343, 18.864], [6.29, 7.383, 18.879], [7.75, 2.247, 18.892], [4.812, 1.236, 18.896], [1.158, 8.386, 18.9], [4.12, 9.423, 18.936], [6.991, 10.449, 18.934], [1.894, 11.515, 18.96], [5.833, 9.089, 21.143], [2.895, 8.049, 21.127], [8.009, 7.03, 21.124], [6.552, 0.895, 21.127], [3.651, 11.192, 21.138], [0.711, 10.125, 21.138], [7.288, 3.989, 21.112], [4.361, 2.962, 21.12], [1.454, 1.952, 21.13], [5.088, 6.015, 21.116], [2.172, 5.001, 21.117], [4.091, 9.45, 23.352], [1.172, 8.416, 23.356], [6.282, 7.384, 23.359], [4.823, 1.214, 23.361], [1.902, 11.516, 23.352], [7.013, 10.484, 23.355], [5.553, 4.3, 23.362], [2.633, 3.273, 23.366], [7.742, 2.244, 23.36], [3.363, 6.354, 23.36], [0.443, 5.327, 23.367], [5.293, 10.817, 24.599], [2.373, 9.789, 24.596], [7.482, 8.758, 24.597], [6.026, 2.577, 24.611], [3.104, 1.544, 24.608], [0.186, 0.516, 24.603], [6.754, 5.666, 24.608], [3.836, 4.636, 24.611], [0.916, 3.604, 24.613], [4.563, 7.729, 24.598], [1.644, 6.697, 24.603], [5.766, 9.096, 25.851], [2.846, 8.07, 25.845], [7.955, 7.043, 25.852], [6.496, 0.85, 25.854], [3.577, 11.152, 25.852], [0.656, 10.123, 25.848], [7.227, 3.949, 25.86], [4.306, 2.915, 25.859], [1.387, 1.881, 25.862], [5.036, 6.014, 25.852], [2.116, 4.983, 25.856], [4.026, 9.397, 28.104], [1.116, 8.382, 28.103], [6.223, 7.367, 28.101], [4.758, 1.16, 28.089], [1.837, 11.435, 28.085], [6.96, 10.421, 28.095], [5.474, 4.304, 28.078], [2.571, 3.268, 28.077], [7.663, 2.203, 28.077], [3.303, 6.36, 28.095], [0.382, 5.342, 28.092]]}, "structure_relaxed_in_r2scan": {"lattice_angstrom": [[8.029, 0.0, 0.0], [0.0, 11.333, 0.0], [-0.7, -1.959, 49.171]], "species": ["Ta", "Ta", "Ta", "Ta", "Ta", "Ta", "Ta", "Ta", "Ta", "Ta", "Ta", "C", "C", "C", "C", "C", "C", "C", "C", "C", "C", "C", "Ta", "Ta", "Ta", "Ta", "Ta", "Ta", "Ta", "Ta", "Ta", "Ta", "Ta", "As", "As", "As", "As", "As", "Ga", "Ga", "Ga", "Ga", "Al", "Al", "Al", "As", "Al", "As", "As", "As", "As", "As", "As", "As", "Ga", "Ga", "Ga", "Ga", "Al", "Al", "Al", "Al", "As", "As", "As", "As", "Ga", "As", "Ga", "As", "Ga", "As", "Ga", "As", "Al", "Al", "Al", "Al", "As", "As", "As", "As", "Ga", "As", "Ga", "As", "Ga", "As", "Ga", "As", "Al", "Al", "Al", "Al", "As", "As", "As", "As", "Ga", "As", "Ga", "As", "Ga", "As", "Ga", "As", "Al", "Al", "Al", "Al", "As", "As", "As", "As", "Ga", "As", "Ga", "As", "Ga", "As", "Ga", "As", "As", "As", "As", "As", "Al", "Al", "Al", "Al", "Ga", "Ga", "As", "As", "Ga", "Ga", "As", "As", "As", "As", "As", "Al", "As", "Al", "Al", "Al", "Ga", "Ga", "As", "Ga", "Ga", "As", "As", "As", "As", "Ta", "Ta", "Ta", "Ta", "Ta", "Ta", "Ta", "Ta", "Ta", "Ta", "Ta", "C", "C", "C", "C", "C", "C", "C", "C", "C", "C", "C", "Ta", "Ta", "Ta", "Ta", "Ta", "Ta", "Ta", "Ta", "Ta", "Ta", "Ta", "Al", "Al", "Al", "Al", "Al", "Al", "Al", "Al", "Al", "Al", "Al", "Ta", "Ta", "Ta", "Ta", "Ta", "Ta", "Ta", "Ta", "Ta", "Ta", "Ta", "C", "C", "C", "C", "C", "C", "C", "C", "C", "C", "C", "Ta", "Ta", "Ta", "Ta", "Ta", "Ta", "Ta", "Ta", "Ta", "Ta", "Ta", "Al", "Al", "Al", "Al", "Al", "Al", "Al", "Al", "Al", "Al", "Al"], "cartesian_positions_angstrom": [[2.11, 3.845, -18.957], [7.908, 5.917, -18.932], [5.029, 4.879, -18.929], [7.216, 2.785, -18.893], [2.851, 6.952, -18.904], [4.291, 1.775, -18.884], [0.64, 9.01, -18.869], [6.476, 11.047, -18.859], [5.751, 7.976, -18.874], [1.385, 0.726, -18.862], [3.561, 10.009, -18.829], [1.628, 5.579, -17.718], [6.716, 4.545, -17.677], [3.85, 3.52, -17.672], [6.046, 1.466, -17.644], [0.912, 2.453, -17.665], [4.563, 6.618, -17.649], [7.452, 7.613, -17.634], [2.36, 8.658, -17.606], [0.186, 10.732, -17.6], [3.092, 0.378, -17.578], [5.277, 9.692, -17.57], [0.444, 4.229, -16.536], [3.368, 5.213, -16.5], [1.154, 7.278, -16.46], [5.6, 3.137, -16.367], [2.605, 2.179, -16.455], [7.004, 9.343, -16.394], [4.828, 11.47, -16.394], [7.752, 1.097, -16.299], [4.091, 8.286, -16.295], [6.244, 6.243, -16.316], [1.867, 10.339, -16.272], [2.094, 4.086, -14.584], [6.057, 7.993, -14.377], [2.21, 8.185, -14.357], [5.86, 1.53, -14.29], [1.754, 1.031, -14.275], [4.746, 4.995, -14.262], [7.512, 5.062, -14.244], [7.761, 10.709, -14.176], [3.787, 10.367, -14.213], [2.037, 2.898, -12.325], [6.045, 2.654, -12.042], [6.011, 8.536, -11.955], [7.963, 4.174, -12.008], [2.019, 8.603, -11.957], [4.16, 4.163, -11.995], [7.996, 9.931, -11.895], [4.033, 9.939, -11.848], [2.013, 1.527, -10.147], [1.997, 7.01, -10.09], [6.021, 7.053, -10.029], [6.053, 1.398, -9.968], [4.042, 5.63, -10.038], [7.997, 5.62, -10.028], [0.053, 11.394, -9.956], [3.993, 11.442, -9.948], [2.015, 8.458, -8.062], [2.01, 2.828, -8.057], [6.026, 8.514, -8.037], [6.027, 2.857, -8.013], [4.001, 9.911, -8.027], [4.01, 4.245, -8.017], [0.028, 9.9, -8.016], [0.009, 4.243, -8.008], [8.029, 0.0, -6.022], [6.022, 7.089, -6.022], [8.029, 5.667, -6.022], [6.022, 1.422, -6.022], [4.015, 0.0, -6.022], [2.007, 7.089, -6.022], [4.015, 5.667, -6.022], [2.007, 1.422, -6.022], [6.022, 8.5, -4.015], [6.022, 2.833, -4.015], [2.007, 8.5, -4.015], [2.007, 2.833, -4.015], [8.029, 9.911, -4.015], [8.029, 4.245, -4.015], [4.015, 9.911, -4.015], [4.015, 4.245, -4.015], [8.029, 0.0, -2.007], [6.022, 7.089, -2.007], [8.029, 5.667, -2.007], [6.022, 1.422, -2.007], [4.015, 0.0, -2.007], [2.007, 7.089, -2.007], [4.015, 5.667, -2.007], [2.007, 1.422, -2.007], [6.022, 8.5, 0.0], [6.022, 2.833, 0.0], [2.007, 8.5, 0.0], [2.007, 2.833, 0.0], [8.029, 9.911, 0.0], [8.029, 4.245, 0.0], [4.015, 9.911, 0.0], [4.015, 4.245, 0.0], [8.029, 0.0, 2.007], [6.022, 7.089, 2.007], [8.029, 5.667, 2.007], [6.022, 1.422, 2.007], [4.015, 0.0, 2.007], [2.007, 7.089, 2.007], [4.015, 5.667, 2.007], [2.007, 1.422, 2.007], [6.022, 8.5, 4.015], [6.022, 2.833, 4.015], [2.007, 8.5, 4.015], [2.007, 2.833, 4.015], [8.029, 9.911, 4.015], [8.029, 4.245, 4.015], [4.015, 9.911, 4.015], [4.015, 4.245, 4.015], [8.029, 0.0, 6.022], [6.022, 7.089, 6.022], [8.029, 5.667, 6.022], [6.022, 1.422, 6.022], [4.015, 0.0, 6.022], [2.007, 7.089, 6.022], [4.015, 5.667, 6.022], [2.007, 1.422, 6.022], [-0.002, 4.185, 7.994], [3.982, 4.209, 7.999], [-0.001, 9.958, 8.045], [4.011, 9.949, 8.051], [6.026, 8.552, 7.999], [2.0, 8.545, 8.011], [5.997, 2.802, 8.062], [1.996, 2.767, 8.077], [3.994, 5.747, 9.886], [0.027, 5.684, 9.904], [6.039, 7.037, 9.902], [1.976, 7.129, 9.995], [3.992, 11.31, 10.119], [7.973, 11.323, 10.105], [5.989, 1.42, 10.131], [1.982, 1.391, 10.169], [4.094, 4.392, 11.868], [0.046, 4.363, 11.934], [3.966, 9.672, 11.986], [5.956, 8.279, 11.964], [7.85, 9.798, 12.039], [2.091, 3.023, 12.024], [1.855, 8.406, 12.1], [6.072, 2.98, 12.037], [3.928, 5.273, 14.134], [0.046, 5.224, 14.217], [1.913, 7.092, 14.218], [4.398, 10.212, 14.297], [7.258, 10.466, 14.322], [6.01, 7.388, 14.337], [6.219, 2.42, 14.399], [2.43, 2.963, 14.458], [1.886, 11.328, 14.491], [2.166, 5.001, 16.303], [7.981, 7.081, 16.298], [5.811, 9.098, 16.351], [4.336, 2.935, 16.334], [5.062, 6.034, 16.411], [7.234, 3.883, 16.397], [6.466, 0.856, 16.408], [2.856, 8.076, 16.447], [1.411, 1.837, 16.494], [0.669, 10.146, 16.516], [3.569, 11.139, 16.545], [0.952, 3.648, 17.602], [6.791, 5.674, 17.58], [3.85, 4.636, 17.61], [1.666, 6.703, 17.619], [4.595, 7.742, 17.641], [7.494, 8.736, 17.66], [3.118, 1.575, 17.682], [6.024, 2.557, 17.668], [5.327, 10.803, 17.698], [0.178, 0.493, 17.706], [2.405, 9.779, 17.719], [0.469, 5.353, 18.839], [2.652, 3.304, 18.884], [5.584, 4.316, 18.877], [3.392, 6.351, 18.877], [6.308, 7.385, 18.89], [7.772, 2.255, 18.906], [4.842, 1.238, 18.917], [1.178, 8.403, 18.91], [4.141, 9.436, 18.942], [7.024, 10.471, 18.946], [1.92, 11.515, 18.978], [5.876, 9.08, 21.136], [2.948, 8.067, 21.123], [8.042, 7.04, 21.12], [6.616, 0.897, 21.128], [3.698, 11.188, 21.137], [0.759, 10.125, 21.14], [7.331, 3.996, 21.113], [4.416, 2.964, 21.124], [1.498, 1.95, 21.132], [5.137, 6.024, 21.118], [2.208, 5.01, 21.114], [4.11, 9.451, 23.34], [1.194, 8.416, 23.343], [6.302, 7.388, 23.35], [4.846, 1.219, 23.35], [1.922, 11.521, 23.341], [7.029, 10.484, 23.342], [5.576, 4.305, 23.352], [2.658, 3.28, 23.356], [7.765, 2.252, 23.35], [3.385, 6.358, 23.345], [0.467, 5.334, 23.355], [5.311, 10.818, 24.586], [2.391, 9.791, 24.585], [7.501, 8.759, 24.586], [6.048, 2.581, 24.601], [3.125, 1.548, 24.595], [0.203, 0.517, 24.59], [6.776, 5.669, 24.6], [3.857, 4.641, 24.602], [0.938, 3.609, 24.603], [4.582, 7.731, 24.59], [1.665, 6.7, 24.596], [5.782, 9.097, 25.838], [2.862, 8.067, 25.835], [7.975, 7.043, 25.844], [6.513, 0.846, 25.837], [3.593, 11.148, 25.838], [0.672, 10.12, 25.832], [7.247, 3.948, 25.848], [4.329, 2.914, 25.846], [1.408, 1.877, 25.844], [5.055, 6.012, 25.839], [2.135, 4.982, 25.846], [4.032, 9.412, 28.076], [1.12, 8.394, 28.075], [6.219, 7.378, 28.068], [4.746, 1.167, 28.061], [1.835, 11.454, 28.057], [6.951, 10.439, 28.065], [5.476, 4.314, 28.052], [2.57, 3.266, 28.047], [7.664, 2.206, 28.05], [3.317, 6.36, 28.064], [0.378, 5.331, 28.064]]}}, {"contact_face": "(0001)", "contact_strains_percent": [6.4, -2.1], "area_angstrom2": 68.3, "formula": "C32Al45As47Ga24Ta64", "electron_barrier_eV": 0.38, "hole_barrier_eV": 1.36, "interface_energy_J_per_m2": 0.7, "k_mesh": [6, 2, 1], "largest_force_eV_per_angstrom": 0.078, "relaxation_settled": true, "thickest_mixed_layer_angstrom": 0.0, "contact_atoms": 120, "contact_atoms_over_3.6_angstrom_from_the_semiconductors": 104, "structure_from_the_learned_potential": {"lattice_angstrom": [[0.0, 5.667, 0.0], [-12.044, 0.0, 0.0], [3.494, 2.826, 55.619]], "species": ["Ta", "Ta", "Ta", "Ta", "Ta", "Ta", "Ta", "Ta", "C", "C", "C", "C", "C", "C", "C", "C", "Ta", "Ta", "Ta", "Ta", "Ta", "Ta", "Ta", "Ta", "As", "As", "As", "As", "Ga", "Ga", "Ga", "Al", "As", "As", "Al", "Al", "As", "As", "As", "As", "Ga", "Ga", "Ga", "Al", "Al", "Al", "As", "As", "As", "Ga", "As", "Ga", "As", "Ga", "As", "Al", "Al", "Al", "As", "As", "As", "Ga", "As", "Ga", "As", "Ga", "As", "Al", "Al", "Al", "As", "As", "As", "Ga", "As", "Ga", "As", "Ga", "As", "Al", "Al", "Al", "As", "As", "As", "Ga", "As", "Ga", "As", "Ga", "As", "As", "As", "As", "Al", "Al", "Al", "Ga", "Ga", "Ga", "As", "As", "As", "As", "Al", "Al", "As", "As", "Al", "Ga", "Ga", "Ga", "As", "As", "As", "As", "Ta", "Ta", "Ta", "Ta", "Ta", "Ta", "Ta", "Ta", "C", "C", "C", "C", "C", "C", "C", "C", "Ta", "Ta", "Ta", "Ta", "Ta", "Ta", "Ta", "Ta", "Al", "Al", "Al", "Al", "Al", "Al", "Al", "Al", "Ta", "Ta", "Ta", "Ta", "Ta", "Ta", "Ta", "Ta", "C", "C", "C", "C", "C", "C", "C", "C", "Ta", "Ta", "Ta", "Ta", "Ta", "Ta", "Ta", "Ta", "Al", "Al", "Al", "Al", "Al", "Al", "Al", "Al", "Ta", "Ta", "Ta", "Ta", "Ta", "Ta", "Ta", "Ta", "C", "C", "C", "C", "C", "C", "C", "C", "Ta", "Ta", "Ta", "Ta", "Ta", "Ta", "Ta", "Ta", "Al", "Al", "Al", "Al", "Al", "Al", "Al", "Al"], "cartesian_positions_angstrom": [[-6.018, 4.826, -18.784], [-7.554, 2.011, -18.779], [-4.482, 2.012, -18.78], [-9.07, 4.828, -18.723], [-2.967, 4.828, -18.724], [-10.551, 2.006, -18.678], [-1.486, 2.007, -18.679], [0.004, 4.848, -18.654], [-6.015, 1.07, -17.602], [-7.525, 3.852, -17.579], [-4.507, 3.852, -17.58], [-9.023, 1.043, -17.493], [-3.007, 1.045, -17.493], [-10.534, 3.873, -17.443], [-1.497, 3.873, -17.444], [0.008, 1.038, -17.408], [-7.488, 5.73, -16.397], [-4.543, 5.729, -16.398], [-6.016, 2.871, -16.364], [-8.982, 2.924, -16.259], [-3.048, 2.924, -16.258], [0.006, 2.912, -16.195], [-10.502, 5.756, -16.187], [-1.525, 5.755, -16.19], [-7.426, 1.755, -14.344], [-4.606, 1.758, -14.346], [-10.435, 1.934, -14.253], [-1.602, 1.928, -14.252], [-8.743, 4.912, -14.182], [-3.297, 4.915, -14.182], [-12.038, 4.895, -14.127], [-6.016, 2.751, -12.282], [-8.068, 4.184, -11.989], [-3.961, 4.182, -11.988], [-1.95, 2.794, -11.936], [-10.08, 2.796, -11.937], [0.006, 4.239, -11.841], [-6.018, 1.422, -10.173], [-10.028, 1.378, -9.989], [-2.009, 1.376, -9.988], [-4.024, 5.664, -10.044], [-8.014, 5.665, -10.045], [0.004, 5.692, -9.903], [-6.021, 2.796, -8.079], [-10.009, 2.84, -8.011], [-2.033, 2.84, -8.011], [-4.039, 4.242, -8.045], [-8.003, 4.243, -8.045], [0.001, 4.207, -7.99], [-8.029, 0.0, -6.022], [-10.037, 1.422, -6.022], [-4.015, 0.0, -6.022], [-6.022, 1.422, -6.022], [0.0, 0.0, -6.022], [-2.007, 1.422, -6.022], [-10.037, 2.833, -4.015], [-6.022, 2.833, -4.015], [-2.007, 2.833, -4.015], [-8.029, 4.245, -4.015], [-4.015, 4.245, -4.015], [0.0, 4.245, -4.015], [-8.029, 0.0, -2.007], [-10.037, 1.422, -2.007], [-4.015, 0.0, -2.007], [-6.022, 1.422, -2.007], [0.0, 0.0, -2.007], [-2.007, 1.422, -2.007], [-10.037, 2.833, 0.0], [-6.022, 2.833, 0.0], [-2.007, 2.833, 0.0], [-8.029, 4.245, 0.0], [-4.015, 4.245, 0.0], [0.0, 4.245, 0.0], [-8.029, 0.0, 2.007], [-10.037, 1.422, 2.007], [-4.015, 0.0, 2.007], [-6.022, 1.422, 2.007], [0.0, 0.0, 2.007], [-2.007, 1.422, 2.007], [-10.037, 2.833, 4.015], [-6.022, 2.833, 4.015], [-2.007, 2.833, 4.015], [-8.029, 4.245, 4.015], [-4.015, 4.245, 4.015], [0.0, 4.245, 4.015], [-8.029, 0.0, 6.022], [-10.037, 1.422, 6.022], [-4.015, 0.0, 6.022], [-6.022, 1.422, 6.022], [0.0, 0.0, 6.022], [-2.007, 1.422, 6.022], [-4.017, 4.206, 7.99], [-8.057, 4.242, 8.045], [-12.022, 4.242, 8.046], [-6.051, 2.84, 8.01], [-1.983, 2.839, 8.011], [-10.04, 2.796, 8.079], [-4.019, 5.691, 9.903], [-8.046, 5.664, 10.043], [-12.034, 5.663, 10.045], [-6.031, 1.376, 9.988], [-2.005, 1.375, 9.99], [-10.04, 1.422, 10.175], [-4.019, 4.236, 11.84], [-5.977, 2.794, 11.936], [-2.062, 2.794, 11.938], [-7.988, 4.18, 11.986], [-0.05, 4.181, 11.99], [-10.04, 2.748, 12.288], [-4.026, 4.896, 14.125], [-7.298, 4.91, 14.174], [-0.739, 4.913, 14.178], [-5.624, 1.933, 14.252], [-2.415, 1.934, 14.253], [-11.456, 1.746, 14.342], [-8.632, 1.751, 14.341], [-5.556, 5.759, 16.181], [-2.488, 5.758, 16.183], [-4.02, 2.915, 16.192], [-7.076, 2.926, 16.253], [-0.966, 2.926, 16.257], [-10.044, 2.87, 16.363], [-8.571, 5.73, 16.389], [-11.52, 5.729, 16.394], [-4.021, 1.038, 17.405], [-2.516, 3.875, 17.44], [-5.524, 3.875, 17.438], [-7.036, 1.043, 17.486], [-1.007, 1.042, 17.49], [-8.533, 3.855, 17.572], [-11.552, 3.854, 17.576], [-10.042, 1.068, 17.595], [-4.022, 4.848, 18.649], [-5.512, 2.005, 18.672], [-2.532, 2.005, 18.673], [-6.991, 4.826, 18.718], [-1.053, 4.826, 18.72], [-8.508, 2.009, 18.772], [-11.579, 2.009, 18.773], [-10.043, 4.825, 18.778], [-6.99, 2.996, 20.938], [-5.505, 5.831, 20.924], [-10.049, 2.984, 20.952], [-8.506, 5.806, 20.947], [-1.068, 2.994, 20.938], [-11.592, 5.805, 20.947], [-4.029, 3.001, 20.915], [-2.553, 5.83, 20.924], [-7.029, 4.837, 23.147], [-5.526, 2.004, 23.149], [-10.048, 4.838, 23.138], [-8.536, 2.003, 23.139], [-1.023, 4.837, 23.146], [-11.559, 2.003, 23.138], [-4.026, 4.837, 23.15], [-2.526, 2.004, 23.149], [-8.539, 3.873, 24.363], [-7.033, 1.039, 24.368], [-11.552, 3.873, 24.363], [-10.046, 1.042, 24.36], [-2.52, 3.87, 24.373], [-1.014, 1.039, 24.368], [-5.527, 3.87, 24.373], [-4.024, 1.036, 24.374], [-7.037, 2.911, 25.594], [-5.531, 5.744, 25.598], [-10.047, 2.913, 25.589], [-8.543, 5.746, 25.591], [-1.012, 2.912, 25.594], [-11.551, 5.746, 25.59], [-4.024, 2.911, 25.599], [-2.518, 5.745, 25.597], [-7.04, 4.752, 27.808], [-5.532, 1.919, 27.81], [-10.052, 4.752, 27.807], [-8.547, 1.918, 27.807], [-1.016, 4.752, 27.81], [-11.556, 1.919, 27.808], [-4.025, 4.752, 27.812], [-2.52, 1.918, 27.812], [-7.036, 2.907, 30.018], [-5.53, 5.74, 30.021], [-10.049, 2.907, 30.018], [-8.543, 5.74, 30.016], [-1.016, 2.908, 30.025], [-11.555, 5.741, 30.022], [-4.024, 2.908, 30.024], [-2.52, 5.741, 30.026], [-8.541, 3.866, 31.237], [-7.038, 1.033, 31.238], [-11.55, 3.87, 31.243], [-10.045, 1.033, 31.238], [-2.519, 3.872, 31.25], [-1.012, 1.036, 31.248], [-5.532, 3.869, 31.243], [-4.026, 1.036, 31.248], [-7.042, 4.83, 32.464], [-5.539, 1.996, 32.465], [-10.041, 4.83, 32.464], [-8.542, 1.997, 32.462], [-1.008, 4.829, 32.475], [-11.545, 1.997, 32.466], [-4.031, 4.829, 32.475], [-2.52, 1.997, 32.474], [-7.072, 2.989, 34.693], [-5.589, 5.825, 34.679], [-10.024, 2.989, 34.693], [-8.548, 5.83, 34.701], [-0.982, 2.963, 34.669], [-11.508, 5.825, 34.678], [-4.07, 2.963, 34.67], [-2.526, 5.813, 34.663]]}, "structure_relaxed_in_r2scan": {"lattice_angstrom": [[0.0, 5.667, 0.0], [-12.044, 0.0, 0.0], [3.498, 2.81, 55.565]], "species": ["Ta", "Ta", "Ta", "Ta", "Ta", "Ta", "Ta", "Ta", "C", "C", "C", "C", "C", "C", "C", "C", "Ta", "Ta", "Ta", "Ta", "Ta", "Ta", "Ta", "Ta", "As", "As", "As", "As", "Ga", "Ga", "Ga", "Al", "As", "As", "Al", "Al", "As", "As", "As", "As", "Ga", "Ga", "Ga", "Al", "Al", "Al", "As", "As", "As", "Ga", "As", "Ga", "As", "Ga", "As", "Al", "Al", "Al", "As", "As", "As", "Ga", "As", "Ga", "As", "Ga", "As", "Al", "Al", "Al", "As", "As", "As", "Ga", "As", "Ga", "As", "Ga", "As", "Al", "Al", "Al", "As", "As", "As", "Ga", "As", "Ga", "As", "Ga", "As", "As", "As", "As", "Al", "Al", "Al", "Ga", "Ga", "Ga", "As", "As", "As", "As", "Al", "Al", "As", "As", "Al", "Ga", "Ga", "Ga", "As", "As", "As", "As", "Ta", "Ta", "Ta", "Ta", "Ta", "Ta", "Ta", "Ta", "C", "C", "C", "C", "C", "C", "C", "C", "Ta", "Ta", "Ta", "Ta", "Ta", "Ta", "Ta", "Ta", "Al", "Al", "Al", "Al", "Al", "Al", "Al", "Al", "Ta", "Ta", "Ta", "Ta", "Ta", "Ta", "Ta", "Ta", "C", "C", "C", "C", "C", "C", "C", "C", "Ta", "Ta", "Ta", "Ta", "Ta", "Ta", "Ta", "Ta", "Al", "Al", "Al", "Al", "Al", "Al", "Al", "Al", "Ta", "Ta", "Ta", "Ta", "Ta", "Ta", "Ta", "Ta", "C", "C", "C", "C", "C", "C", "C", "C", "Ta", "Ta", "Ta", "Ta", "Ta", "Ta", "Ta", "Ta", "Al", "Al", "Al", "Al", "Al", "Al", "Al", "Al"], "cartesian_positions_angstrom": [[-6.016, 4.843, -18.802], [-7.546, 2.037, -18.766], [-4.486, 2.038, -18.766], [-9.052, 4.837, -18.729], [-2.98, 4.837, -18.73], [-10.542, 2.023, -18.672], [-1.492, 2.023, -18.672], [0.006, 4.853, -18.656], [-6.016, 1.099, -17.58], [-7.53, 3.88, -17.547], [-4.502, 3.88, -17.546], [-9.012, 1.076, -17.482], [-3.02, 1.077, -17.481], [-10.53, 3.9, -17.423], [-1.502, 3.9, -17.422], [0.005, 1.068, -17.406], [-7.486, 5.752, -16.396], [-4.547, 5.752, -16.396], [-6.016, 2.945, -16.314], [-8.991, 2.949, -16.224], [-3.041, 2.949, -16.223], [0.006, 2.924, -16.179], [-10.51, 5.785, -16.193], [-1.522, 5.784, -16.193], [-7.406, 1.727, -14.302], [-4.627, 1.728, -14.302], [-10.434, 1.931, -14.257], [-1.6, 1.927, -14.257], [-8.737, 4.862, -14.232], [-3.3, 4.861, -14.231], [-12.037, 4.875, -14.166], [-6.018, 2.771, -12.318], [-8.071, 4.193, -12.003], [-3.965, 4.192, -12.002], [-1.959, 2.8, -11.932], [-10.077, 2.801, -11.931], [0.004, 4.234, -11.86], [-6.019, 1.449, -10.174], [-10.031, 1.373, -9.98], [-2.008, 1.373, -9.981], [-4.031, 5.674, -10.055], [-8.007, 5.674, -10.054], [0.003, 5.683, -9.917], [-6.02, 2.805, -8.081], [-10.01, 2.842, -8.018], [-2.031, 2.842, -8.018], [-4.036, 4.252, -8.041], [-8.005, 4.252, -8.041], [0.002, 4.211, -7.984], [-8.029, 0.0, -6.022], [-10.037, 1.422, -6.022], [-4.015, 0.0, -6.022], [-6.022, 1.422, -6.022], [0.0, 0.0, -6.022], [-2.007, 1.422, -6.022], [-10.037, 2.833, -4.015], [-6.022, 2.833, -4.015], [-2.007, 2.833, -4.015], [-8.029, 4.245, -4.015], [-4.015, 4.245, -4.015], [0.0, 4.245, -4.015], [-8.029, 0.0, -2.007], [-10.037, 1.422, -2.007], [-4.015, 0.0, -2.007], [-6.022, 1.422, -2.007], [0.0, 0.0, -2.007], [-2.007, 1.422, -2.007], [-10.037, 2.833, 0.0], [-6.022, 2.833, 0.0], [-2.007, 2.833, 0.0], [-8.029, 4.245, 0.0], [-4.015, 4.245, 0.0], [0.0, 4.245, 0.0], [-8.029, 0.0, 2.007], [-10.037, 1.422, 2.007], [-4.015, 0.0, 2.007], [-6.022, 1.422, 2.007], [0.0, 0.0, 2.007], [-2.007, 1.422, 2.007], [-10.037, 2.833, 4.015], [-6.022, 2.833, 4.015], [-2.007, 2.833, 4.015], [-8.029, 4.245, 4.015], [-4.015, 4.245, 4.015], [0.0, 4.245, 4.015], [-8.029, 0.0, 6.022], [-10.037, 1.422, 6.022], [-4.015, 0.0, 6.022], [-6.022, 1.422, 6.022], [0.0, 0.0, 6.022], [-2.007, 1.422, 6.022], [-4.016, 4.209, 7.986], [-8.054, 4.25, 8.043], [-12.022, 4.25, 8.043], [-6.048, 2.84, 8.02], [-1.983, 2.84, 8.02], [-10.038, 2.803, 8.084], [-4.016, 5.68, 9.921], [-8.05, 5.67, 10.059], [-12.027, 5.669, 10.06], [-6.027, 1.37, 9.984], [-2.006, 1.37, 9.985], [-10.039, 1.446, 10.179], [-4.017, 4.229, 11.865], [-5.98, 2.795, 11.937], [-2.055, 2.795, 11.938], [-7.986, 4.189, 12.011], [-0.048, 4.188, 12.012], [-10.039, 2.767, 12.324], [-4.023, 4.869, 14.174], [-7.31, 4.853, 14.24], [-0.724, 4.854, 14.241], [-5.626, 1.926, 14.267], [-2.413, 1.924, 14.266], [-11.431, 1.716, 14.312], [-8.658, 1.718, 14.312], [-5.548, 5.776, 16.201], [-2.494, 5.775, 16.202], [-4.021, 2.915, 16.191], [-7.07, 2.938, 16.236], [-0.974, 2.939, 16.236], [-10.044, 2.933, 16.328], [-8.574, 5.74, 16.405], [-11.513, 5.74, 16.407], [-4.021, 1.058, 17.418], [-2.513, 3.889, 17.434], [-5.529, 3.889, 17.434], [-7.048, 1.064, 17.492], [-0.995, 1.064, 17.493], [-8.53, 3.869, 17.559], [-11.558, 3.869, 17.56], [-10.043, 1.086, 17.592], [-4.022, 4.843, 18.668], [-5.519, 2.01, 18.684], [-2.524, 2.01, 18.685], [-7.007, 4.826, 18.741], [-1.036, 4.826, 18.743], [-8.514, 2.025, 18.778], [-11.573, 2.025, 18.779], [-10.044, 4.831, 18.815], [-6.988, 3.008, 20.933], [-5.504, 5.855, 20.915], [-10.044, 3.013, 20.958], [-8.508, 5.855, 20.951], [-1.057, 3.008, 20.933], [-11.579, 5.854, 20.951], [-4.022, 3.024, 20.902], [-2.541, 5.856, 20.916], [-7.024, 4.822, 23.113], [-5.521, 1.991, 23.117], [-10.044, 4.824, 23.111], [-8.533, 1.997, 23.121], [-1.021, 4.823, 23.113], [-11.556, 1.998, 23.12], [-4.022, 4.822, 23.112], [-2.524, 1.992, 23.118], [-8.537, 3.878, 24.36], [-7.029, 1.041, 24.36], [-11.553, 3.879, 24.359], [-10.045, 1.046, 24.357], [-2.52, 3.875, 24.362], [-1.016, 1.042, 24.36], [-5.525, 3.875, 24.362], [-4.023, 1.039, 24.364], [-7.034, 2.927, 25.608], [-5.527, 5.757, 25.608], [-10.045, 2.932, 25.608], [-8.539, 5.76, 25.601], [-1.012, 2.929, 25.608], [-11.551, 5.762, 25.601], [-4.022, 2.925, 25.61], [-2.518, 5.758, 25.609], [-7.037, 4.736, 27.792], [-5.526, 1.903, 27.791], [-10.046, 4.74, 27.79], [-8.54, 1.902, 27.788], [-1.009, 4.738, 27.794], [-11.554, 1.905, 27.789], [-4.023, 4.734, 27.795], [-2.517, 1.907, 27.792], [-7.036, 2.92, 29.974], [-5.529, 5.757, 29.974], [-10.045, 2.922, 29.973], [-8.541, 5.755, 29.972], [-1.012, 2.925, 29.981], [-11.551, 5.759, 29.974], [-4.024, 2.923, 29.981], [-2.518, 5.762, 29.974], [-8.54, 3.868, 31.217], [-7.038, 1.038, 31.219], [-11.547, 3.871, 31.221], [-10.043, 1.038, 31.219], [-2.518, 3.876, 31.224], [-1.01, 1.041, 31.222], [-5.534, 3.87, 31.222], [-4.026, 1.04, 31.222], [-7.042, 4.819, 32.464], [-5.539, 1.983, 32.468], [-10.039, 4.82, 32.464], [-8.54, 1.983, 32.469], [-1.007, 4.826, 32.461], [-11.542, 1.984, 32.468], [-4.03, 4.825, 32.461], [-2.518, 1.986, 32.47], [-7.058, 3.014, 34.664], [-5.575, 5.835, 34.646], [-10.023, 3.015, 34.664], [-8.541, 5.85, 34.677], [-0.983, 3.012, 34.629], [-11.506, 5.836, 34.646], [-4.054, 3.012, 34.629], [-2.519, 5.841, 34.622]]}}, {"contact_face": "(0001)", "contact_strains_percent": [6.4, 4.4], "area_angstrom2": 91.0, "formula": "C40Al58As62Ga33Ta80", "electron_barrier_eV": 0.72, "hole_barrier_eV": 1.02, "interface_energy_J_per_m2": 0.48, "rough_electron_barriers_at_the_semiconductors_upper_and_lower_faces_from_the_field_in_its_middle_eV": [0.61, 0.83], "k_mesh": [6, 2, 1], "largest_force_eV_per_angstrom": 0.096, "relaxation_settled": true, "thickest_mixed_layer_angstrom": 0.0, "contact_atoms": 150, "contact_atoms_over_3.6_angstrom_from_the_semiconductors": 116, "structure_from_the_learned_potential": {"lattice_angstrom": [[0.0, 5.667, 0.0], [-16.059, 0.0, 0.0], [-0.026, -2.777, 54.739]], "species": ["Ta", "Ta", "Ta", "Ta", "Ta", "Ta", "Ta", "Ta", "Ta", "Ta", "C", "C", "C", "C", "C", "C", "C", "C", "C", "C", "Ta", "Ta", "Ta", "Ta", "Ta", "Ta", "Ta", "Ta", "Ta", "Ta", "As", "As", "As", "As", "As", "Ga", "Ga", "Ga", "Ga", "Ga", "Al", "Al", "As", "As", "Al", "Al", "As", "As", "As", "As", "Ga", "Ga", "As", "As", "Ga", "Ga", "Al", "Al", "Al", "Al", "As", "As", "As", "As", "Ga", "As", "Ga", "As", "Ga", "As", "Ga", "As", "Al", "Al", "Al", "Al", "As", "As", "As", "As", "Ga", "As", "Ga", "As", "Ga", "As", "Ga", "As", "Al", "Al", "Al", "Al", "As", "As", "As", "As", "Ga", "As", "Ga", "As", "Ga", "As", "Ga", "As", "Al", "Al", "Al", "Al", "As", "As", "As", "As", "Ga", "As", "Ga", "As", "Ga", "As", "Ga", "As", "As", "As", "As", "As", "Al", "Al", "Al", "Al", "Ga", "Ga", "As", "Ga", "Ga", "As", "As", "As", "As", "As", "Al", "As", "As", "Al", "Al", "Al", "Ga", "Ga", "Ga", "Ga", "As", "As", "As", "As", "As", "Ta", "Ta", "Ta", "Ta", "Ta", "Ta", "Ta", "Ta", "Ta", "Ta", "C", "C", "C", "C", "C", "C", "C", "C", "C", "C", "Ta", "Ta", "Ta", "Ta", "Ta", "Ta", "Ta", "Ta", "Ta", "Ta", "Al", "Al", "Al", "Al", "Al", "Al", "Al", "Al", "Al", "Al", "Ta", "Ta", "Ta", "Ta", "Ta", "Ta", "Ta", "Ta", "Ta", "Ta", "C", "C", "C", "C", "C", "C", "C", "C", "C", "C", "Ta", "Ta", "Ta", "Ta", "Ta", "Ta", "Ta", "Ta", "Ta", "Ta", "Al", "Al", "Al", "Al", "Al", "Al", "Al", "Al", "Al", "Al", "Ta", "Ta", "Ta", "Ta", "Ta", "Ta", "Ta", "Ta", "Ta", "Ta", "C", "C", "C", "C", "C", "C", "C", "C", "C", "C", "Ta", "Ta", "Ta", "Ta", "Ta", "Ta", "Ta", "Ta", "Ta", "Ta", "Al", "Al", "Al", "Al", "Al", "Al", "Al", "Al", "Al", "Al"], "cartesian_positions_angstrom": [[-11.652, 1.902, -18.706], [-13.267, 4.755, -18.68], [-10.016, 4.709, -18.684], [-14.896, 1.924, -18.636], [-8.393, 1.903, -18.645], [-0.431, 4.759, -18.55], [-6.784, 4.747, -18.556], [-5.167, 1.923, -18.508], [-2.01, 1.922, -18.493], [-3.592, 4.755, -18.466], [-10.04, 0.945, -17.566], [-11.646, 3.775, -17.554], [-13.257, 0.99, -17.53], [-14.85, 3.813, -17.483], [-8.436, 3.769, -17.48], [-6.811, 0.986, -17.409], [-0.372, 0.967, -17.367], [-5.198, 3.799, -17.337], [-1.972, 3.795, -17.312], [-3.592, 0.959, -17.276], [-11.616, 5.661, -16.39], [-13.232, 2.861, -16.355], [-8.504, 5.684, -16.334], [-10.069, 2.795, -16.338], [-14.769, 5.683, -16.283], [-6.861, 2.846, -16.237], [-0.317, 2.852, -16.207], [-5.275, 5.701, -16.168], [-3.59, 2.849, -16.127], [-1.948, 5.694, -16.137], [-10.086, 4.683, -14.519], [-8.478, 1.834, -14.386], [-11.83, 1.815, -14.389], [-5.272, 1.926, -14.28], [-1.849, 1.896, -14.254], [-14.659, 1.738, -14.149], [-3.692, 4.931, -14.127], [-13.1, 5.009, -14.169], [-0.024, 4.893, -14.134], [-7.091, 4.996, -14.143], [-10.082, 2.931, -12.524], [-5.858, 2.76, -11.98], [-7.85, 4.154, -12.002], [-12.276, 4.166, -12.002], [-1.98, 2.784, -11.931], [-14.219, 2.703, -11.909], [-3.923, 4.234, -11.867], [-0.057, 4.234, -11.837], [-10.038, 1.489, -10.316], [-5.989, 1.374, -10.007], [-8.047, 5.699, -10.106], [-12.026, 5.692, -10.103], [-2.003, 1.4, -9.956], [-14.062, 1.376, -9.919], [-3.988, 5.677, -9.913], [-0.005, 5.692, -9.904], [-10.035, 2.777, -8.137], [-6.063, 2.844, -8.026], [-14.007, 2.862, -7.994], [-2.007, 2.843, -7.986], [-8.063, 4.262, -8.076], [-11.998, 4.26, -8.066], [-4.026, 4.208, -7.983], [-16.054, 4.21, -7.978], [-12.044, 0.0, -6.022], [-14.051, 1.422, -6.022], [-8.029, 0.0, -6.022], [-10.037, 1.422, -6.022], [-4.015, 0.0, -6.022], [-6.022, 1.422, -6.022], [0.0, 0.0, -6.022], [-2.007, 1.422, -6.022], [-14.051, 2.833, -4.015], [-10.037, 2.833, -4.015], [-6.022, 2.833, -4.015], [-2.007, 2.833, -4.015], [-12.044, 4.245, -4.015], [-8.029, 4.245, -4.015], [-4.015, 4.245, -4.015], [0.0, 4.245, -4.015], [-12.044, 0.0, -2.007], [-14.051, 1.422, -2.007], [-8.029, 0.0, -2.007], [-10.037, 1.422, -2.007], [-4.015, 0.0, -2.007], [-6.022, 1.422, -2.007], [0.0, 0.0, -2.007], [-2.007, 1.422, -2.007], [-14.051, 2.833, 0.0], [-10.037, 2.833, 0.0], [-6.022, 2.833, 0.0], [-2.007, 2.833, 0.0], [-12.044, 4.245, 0.0], [-8.029, 4.245, 0.0], [-4.015, 4.245, 0.0], [0.0, 4.245, 0.0], [-12.044, 0.0, 2.007], [-14.051, 1.422, 2.007], [-8.029, 0.0, 2.007], [-10.037, 1.422, 2.007], [-4.015, 0.0, 2.007], [-6.022, 1.422, 2.007], [0.0, 0.0, 2.007], [-2.007, 1.422, 2.007], [-14.051, 2.833, 4.015], [-10.037, 2.833, 4.015], [-6.022, 2.833, 4.015], [-2.007, 2.833, 4.015], [-12.044, 4.245, 4.015], [-8.029, 4.245, 4.015], [-4.015, 4.245, 4.015], [0.0, 4.245, 4.015], [-12.044, 0.0, 6.022], [-14.051, 1.422, 6.022], [-8.029, 0.0, 6.022], [-10.037, 1.422, 6.022], [-4.015, 0.0, 6.022], [-6.022, 1.422, 6.022], [0.0, 0.0, 6.022], [-2.007, 1.422, 6.022], [-12.062, 4.212, 7.988], [-8.018, 4.212, 7.988], [-3.993, 4.25, 8.06], [-0.028, 4.25, 8.06], [-10.04, 2.848, 7.986], [-14.09, 2.836, 8.02], [-5.99, 2.836, 8.021], [-2.011, 2.796, 8.098], [-12.043, 5.69, 9.911], [-8.041, 5.689, 9.912], [-10.041, 1.394, 9.953], [-0.009, 5.667, 10.08], [-4.015, 5.665, 10.081], [-14.047, 1.387, 10.017], [-6.035, 1.385, 10.018], [-2.011, 1.427, 10.218], [-11.997, 4.24, 11.851], [-8.087, 4.24, 11.853], [-10.042, 2.796, 11.912], [-15.989, 4.172, 12.02], [-4.096, 4.174, 12.024], [-13.959, 2.788, 11.991], [-6.125, 2.788, 11.992], [-2.014, 2.738, 12.361], [-11.731, 4.948, 14.1], [-8.363, 4.947, 14.101], [-15.286, 4.951, 14.188], [-4.806, 4.956, 14.192], [-10.045, 1.983, 14.236], [-13.442, 1.932, 14.27], [-6.646, 1.934, 14.272], [-3.489, 1.77, 14.39], [-0.54, 1.772, 14.388], [-10.044, 5.746, 16.072], [-8.382, 2.892, 16.102], [-11.705, 2.893, 16.102], [-13.348, 5.743, 16.149], [-6.741, 5.742, 16.15], [-14.961, 2.916, 16.228], [-5.127, 2.917, 16.23], [-2.015, 2.859, 16.373], [-0.462, 5.743, 16.42], [-3.57, 5.743, 16.422], [-8.419, 1.004, 17.248], [-11.668, 1.004, 17.247], [-10.043, 3.838, 17.24], [-13.278, 3.853, 17.329], [-6.809, 3.852, 17.33], [-14.875, 1.034, 17.42], [-5.213, 1.034, 17.423], [-0.415, 3.845, 17.536], [-3.614, 3.844, 17.538], [-2.014, 1.064, 17.58], [-10.046, 1.966, 18.413], [-11.632, 4.802, 18.432], [-8.458, 4.801, 18.432], [-13.229, 1.973, 18.489], [-6.862, 1.973, 18.492], [-14.806, 4.795, 18.591], [-5.284, 4.795, 18.594], [-0.369, 1.987, 18.685], [-3.664, 1.988, 18.687], [-2.015, 4.798, 18.7], [-11.597, 2.918, 20.667], [-10.052, 5.751, 20.66], [-14.72, 2.925, 20.725], [-13.146, 5.768, 20.692], [-2.019, 2.915, 20.766], [-0.319, 5.739, 20.753], [-5.383, 2.923, 20.725], [-3.721, 5.737, 20.754], [-8.508, 2.917, 20.667], [-6.958, 5.764, 20.693], [-11.635, 4.799, 22.878], [-10.051, 1.964, 22.88], [-14.822, 4.806, 22.86], [-13.222, 1.969, 22.878], [-2.02, 4.81, 22.833], [-0.383, 1.975, 22.837], [-5.277, 4.804, 22.861], [-3.657, 1.973, 22.838], [-8.467, 4.798, 22.88], [-6.879, 1.967, 22.881], [-13.234, 3.852, 24.046], [-11.638, 1.01, 24.056], [-0.396, 3.863, 24.001], [-14.842, 1.026, 24.024], [-3.638, 3.86, 24.001], [-2.017, 1.034, 23.989], [-6.863, 3.848, 24.048], [-5.253, 1.022, 24.026], [-10.05, 3.841, 24.058], [-8.46, 1.008, 24.058], [-11.65, 2.899, 25.23], [-10.052, 5.73, 25.234], [-14.861, 2.91, 25.195], [-13.254, 5.737, 25.217], [-2.018, 2.913, 25.163], [-0.411, 5.747, 25.173], [-5.236, 2.906, 25.195], [-3.625, 5.744, 25.172], [-8.453, 2.897, 25.23], [-6.846, 5.733, 25.218], [-11.663, 4.782, 27.375], [-10.06, 1.944, 27.377], [-14.876, 4.79, 27.349], [-13.268, 1.954, 27.365], [-2.015, 4.786, 27.327], [-0.419, 1.955, 27.334], [-5.22, 4.783, 27.339], [-3.612, 1.95, 27.328], [-8.452, 4.778, 27.369], [-6.837, 1.948, 27.354], [-11.66, 2.906, 29.527], [-10.049, 5.736, 29.524], [-14.877, 2.909, 29.502], [-13.271, 5.742, 29.517], [-2.024, 2.903, 29.477], [-0.422, 5.739, 29.488], [-5.225, 2.899, 29.478], [-3.623, 5.733, 29.474], [-8.439, 2.901, 29.51], [-6.83, 5.732, 29.492], [-13.28, 3.859, 30.687], [-11.661, 1.022, 30.694], [-0.433, 3.854, 30.658], [-14.89, 1.023, 30.672], [-3.623, 3.846, 30.645], [-2.03, 1.015, 30.648], [-6.815, 3.847, 30.663], [-5.216, 1.01, 30.65], [-10.039, 3.853, 30.693], [-8.423, 1.013, 30.679], [-11.663, 4.798, 31.855], [-10.033, 1.961, 31.851], [-14.904, 4.804, 31.845], [-13.289, 1.97, 31.85], [-2.037, 4.802, 31.824], [-0.446, 1.971, 31.828], [-5.21, 4.797, 31.827], [-3.624, 1.967, 31.82], [-8.411, 4.793, 31.848], [-6.805, 1.961, 31.832], [-11.667, 2.897, 33.95], [-10.012, 5.734, 33.955], [-14.977, 2.918, 33.981], [-13.332, 5.756, 33.959], [-2.082, 2.93, 34.024], [-0.527, 5.768, 34.005], [-5.17, 2.916, 34.026], [-3.617, 5.766, 34.032], [-8.357, 2.894, 33.979], [-6.738, 5.761, 34.006]]}, "structure_relaxed_in_r2scan": {"lattice_angstrom": [[0.0, 5.667, 0.0], [-16.059, 0.0, 0.0], [-0.015, -2.789, 54.743]], "species": ["Ta", "Ta", "Ta", "Ta", "Ta", "Ta", "Ta", "Ta", "Ta", "Ta", "C", "C", "C", "C", "C", "C", "C", "C", "C", "C", "Ta", "Ta", "Ta", "Ta", "Ta", "Ta", "Ta", "Ta", "Ta", "Ta", "As", "As", "As", "As", "As", "Ga", "Ga", "Ga", "Ga", "Ga", "Al", "Al", "As", "As", "Al", "Al", "As", "As", "As", "As", "Ga", "Ga", "As", "As", "Ga", "Ga", "Al", "Al", "Al", "Al", "As", "As", "As", "As", "Ga", "As", "Ga", "As", "Ga", "As", "Ga", "As", "Al", "Al", "Al", "Al", "As", "As", "As", "As", "Ga", "As", "Ga", "As", "Ga", "As", "Ga", "As", "Al", "Al", "Al", "Al", "As", "As", "As", "As", "Ga", "As", "Ga", "As", "Ga", "As", "Ga", "As", "Al", "Al", "Al", "Al", "As", "As", "As", "As", "Ga", "As", "Ga", "As", "Ga", "As", "Ga", "As", "As", "As", "As", "As", "Al", "Al", "Al", "Al", "Ga", "Ga", "As", "Ga", "Ga", "As", "As", "As", "As", "As", "Al", "As", "As", "Al", "Al", "Al", "Ga", "Ga", "Ga", "Ga", "As", "As", "As", "As", "As", "Ta", "Ta", "Ta", "Ta", "Ta", "Ta", "Ta", "Ta", "Ta", "Ta", "C", "C", "C", "C", "C", "C", "C", "C", "C", "C", "Ta", "Ta", "Ta", "Ta", "Ta", "Ta", "Ta", "Ta", "Ta", "Ta", "Al", "Al", "Al", "Al", "Al", "Al", "Al", "Al", "Al", "Al", "Ta", "Ta", "Ta", "Ta", "Ta", "Ta", "Ta", "Ta", "Ta", "Ta", "C", "C", "C", "C", "C", "C", "C", "C", "C", "C", "Ta", "Ta", "Ta", "Ta", "Ta", "Ta", "Ta", "Ta", "Ta", "Ta", "Al", "Al", "Al", "Al", "Al", "Al", "Al", "Al", "Al", "Al", "Ta", "Ta", "Ta", "Ta", "Ta", "Ta", "Ta", "Ta", "Ta", "Ta", "C", "C", "C", "C", "C", "C", "C", "C", "C", "C", "Ta", "Ta", "Ta", "Ta", "Ta", "Ta", "Ta", "Ta", "Ta", "Ta", "Al", "Al", "Al", "Al", "Al", "Al", "Al", "Al", "Al", "Al"], "cartesian_positions_angstrom": [[-11.641, 1.921, -18.663], [-13.27, 4.757, -18.661], [-10.042, 4.712, -18.658], [-14.895, 1.922, -18.648], [-8.418, 1.927, -18.616], [-0.42, 4.756, -18.57], [-6.793, 4.77, -18.58], [-5.162, 1.937, -18.551], [-2.014, 1.917, -18.551], [-3.582, 4.757, -18.514], [-10.048, 1.004, -17.485], [-11.65, 3.789, -17.478], [-13.264, 0.993, -17.493], [-14.854, 3.793, -17.458], [-8.438, 3.8, -17.435], [-6.806, 1.007, -17.403], [-0.389, 0.994, -17.387], [-5.203, 3.819, -17.335], [-1.977, 3.809, -17.304], [-3.584, 1.001, -17.323], [-11.626, 5.701, -16.36], [-13.242, 2.857, -16.327], [-8.5, 5.714, -16.332], [-10.05, 2.874, -16.227], [-14.797, 5.668, -16.272], [-6.846, 2.866, -16.225], [-0.335, 2.851, -16.193], [-5.236, 5.74, -16.196], [-3.588, 2.852, -16.115], [-1.952, 5.744, -16.151], [-10.082, 4.8, -14.47], [-8.42, 1.829, -14.364], [-11.87, 1.828, -14.368], [-5.256, 1.95, -14.283], [-1.829, 1.924, -14.244], [-14.679, 1.65, -14.105], [-3.642, 4.86, -14.169], [-13.138, 4.93, -14.177], [-0.229, 4.85, -14.168], [-6.964, 5.062, -14.141], [-10.076, 2.964, -12.601], [-5.848, 2.785, -11.976], [-7.849, 4.177, -12.035], [-12.274, 4.151, -12.013], [-1.977, 2.794, -11.904], [-14.238, 2.684, -11.904], [-3.912, 4.248, -11.869], [-0.055, 4.248, -11.846], [-10.036, 1.503, -10.336], [-5.992, 1.377, -10.009], [-8.047, 5.699, -10.109], [-12.026, 5.695, -10.107], [-2.001, 1.391, -9.939], [-14.065, 1.366, -9.903], [-3.99, 5.68, -9.909], [-0.007, 5.68, -9.893], [-10.034, 2.779, -8.146], [-6.06, 2.845, -8.033], [-14.006, 2.863, -7.995], [-2.01, 2.846, -7.987], [-8.062, 4.268, -8.073], [-11.997, 4.268, -8.067], [-4.028, 4.215, -7.978], [-16.052, 4.209, -7.968], [-12.044, 0.0, -6.022], [-14.051, 1.422, -6.022], [-8.029, 0.0, -6.022], [-10.037, 1.422, -6.022], [-4.015, 0.0, -6.022], [-6.022, 1.422, -6.022], [0.0, 0.0, -6.022], [-2.007, 1.422, -6.022], [-14.051, 2.833, -4.015], [-10.037, 2.833, -4.015], [-6.022, 2.833, -4.015], [-2.007, 2.833, -4.015], [-12.044, 4.245, -4.015], [-8.029, 4.245, -4.015], [-4.015, 4.245, -4.015], [0.0, 4.245, -4.015], [-12.044, 0.0, -2.007], [-14.051, 1.422, -2.007], [-8.029, 0.0, -2.007], [-10.037, 1.422, -2.007], [-4.015, 0.0, -2.007], [-6.022, 1.422, -2.007], [0.0, 0.0, -2.007], [-2.007, 1.422, -2.007], [-14.051, 2.833, 0.0], [-10.037, 2.833, 0.0], [-6.022, 2.833, 0.0], [-2.007, 2.833, 0.0], [-12.044, 4.245, 0.0], [-8.029, 4.245, 0.0], [-4.015, 4.245, 0.0], [0.0, 4.245, 0.0], [-12.044, 0.0, 2.007], [-14.051, 1.422, 2.007], [-8.029, 0.0, 2.007], [-10.037, 1.422, 2.007], [-4.015, 0.0, 2.007], [-6.022, 1.422, 2.007], [0.0, 0.0, 2.007], [-2.007, 1.422, 2.007], [-14.051, 2.833, 4.015], [-10.037, 2.833, 4.015], [-6.022, 2.833, 4.015], [-2.007, 2.833, 4.015], [-12.044, 4.245, 4.015], [-8.029, 4.245, 4.015], [-4.015, 4.245, 4.015], [0.0, 4.245, 4.015], [-12.044, 0.0, 6.022], [-14.051, 1.422, 6.022], [-8.029, 0.0, 6.022], [-10.037, 1.422, 6.022], [-4.015, 0.0, 6.022], [-6.022, 1.422, 6.022], [0.0, 0.0, 6.022], [-2.007, 1.422, 6.022], [-12.061, 4.216, 7.979], [-8.015, 4.216, 7.98], [-3.989, 4.263, 8.059], [-0.03, 4.263, 8.058], [-10.038, 2.85, 7.991], [-14.09, 2.839, 8.028], [-5.987, 2.838, 8.029], [-2.009, 2.801, 8.109], [-12.041, 5.685, 9.908], [-8.039, 5.685, 9.909], [-10.04, 1.387, 9.943], [-0.019, 5.683, 10.085], [-4.003, 5.683, 10.086], [-14.046, 1.385, 10.012], [-6.035, 1.385, 10.013], [-2.011, 1.469, 10.245], [-11.987, 4.233, 11.847], [-8.097, 4.233, 11.849], [-10.042, 2.782, 11.914], [-15.986, 4.194, 12.03], [-4.099, 4.193, 12.032], [-13.96, 2.806, 11.982], [-6.124, 2.805, 11.984], [-2.013, 2.778, 12.453], [-11.794, 4.902, 14.129], [-8.297, 4.904, 14.129], [-15.206, 4.957, 14.196], [-4.879, 4.956, 14.198], [-10.044, 1.864, 14.22], [-13.352, 1.911, 14.243], [-6.738, 1.908, 14.244], [-3.553, 1.79, 14.341], [-0.48, 1.791, 14.34], [-10.045, 5.743, 16.116], [-8.403, 2.859, 16.069], [-11.687, 2.858, 16.068], [-13.318, 5.762, 16.173], [-6.773, 5.762, 16.176], [-14.928, 2.914, 16.164], [-5.163, 2.913, 16.167], [-2.017, 2.916, 16.258], [-0.481, 5.743, 16.358], [-3.551, 5.743, 16.361], [-8.426, 1.026, 17.282], [-11.666, 1.026, 17.281], [-10.046, 3.835, 17.245], [-13.276, 3.848, 17.303], [-6.815, 3.849, 17.306], [-14.893, 1.051, 17.381], [-5.198, 1.051, 17.385], [-0.413, 3.842, 17.452], [-3.619, 3.842, 17.454], [-2.015, 1.1, 17.503], [-10.046, 1.962, 18.462], [-11.647, 4.79, 18.465], [-8.446, 4.79, 18.466], [-13.244, 1.972, 18.52], [-6.848, 1.972, 18.522], [-14.834, 4.796, 18.564], [-5.256, 4.795, 18.568], [-0.388, 2.0, 18.645], [-3.642, 1.999, 18.647], [-2.015, 4.806, 18.658], [-11.627, 2.947, 20.658], [-10.049, 5.734, 20.647], [-14.797, 2.963, 20.719], [-13.207, 5.733, 20.678], [-2.012, 2.956, 20.759], [-0.362, 5.727, 20.738], [-5.293, 2.96, 20.717], [-3.665, 5.727, 20.736], [-8.472, 2.946, 20.658], [-6.888, 5.734, 20.676], [-11.635, 4.781, 22.833], [-10.048, 1.944, 22.815], [-14.834, 4.795, 22.86], [-13.23, 1.949, 22.831], [-2.015, 4.804, 22.856], [-0.395, 1.964, 22.84], [-5.257, 4.795, 22.852], [-3.637, 1.963, 22.835], [-8.46, 4.781, 22.828], [-6.864, 1.949, 22.824], [-13.237, 3.846, 24.03], [-11.641, 1.019, 24.022], [-0.4, 3.857, 24.029], [-14.846, 1.036, 24.027], [-3.634, 3.858, 24.023], [-2.018, 1.041, 24.021], [-6.856, 3.847, 24.02], [-5.247, 1.035, 24.017], [-10.047, 3.843, 24.022], [-8.452, 1.019, 24.016], [-11.642, 2.922, 25.216], [-10.045, 5.757, 25.211], [-14.85, 2.925, 25.214], [-13.242, 5.76, 25.213], [-2.019, 2.929, 25.203], [-0.404, 5.765, 25.205], [-5.245, 2.923, 25.203], [-3.634, 5.766, 25.199], [-8.449, 2.921, 25.208], [-6.85, 5.759, 25.203], [-11.643, 4.793, 27.356], [-10.038, 1.953, 27.359], [-14.858, 4.799, 27.346], [-13.249, 1.957, 27.354], [-2.026, 4.802, 27.337], [-0.414, 1.96, 27.342], [-5.241, 4.795, 27.343], [-3.636, 1.957, 27.34], [-8.437, 4.79, 27.355], [-6.841, 1.952, 27.351], [-11.65, 2.926, 29.496], [-10.038, 5.756, 29.501], [-14.871, 2.928, 29.48], [-13.262, 5.758, 29.49], [-2.027, 2.927, 29.474], [-0.422, 5.758, 29.477], [-5.229, 2.925, 29.488], [-3.63, 5.757, 29.482], [-8.43, 2.924, 29.501], [-6.827, 5.756, 29.498], [-13.267, 3.86, 30.67], [-11.652, 1.025, 30.675], [-0.424, 3.858, 30.661], [-14.877, 1.023, 30.664], [-3.627, 3.856, 30.669], [-2.027, 1.019, 30.659], [-6.822, 3.856, 30.685], [-5.224, 1.017, 30.678], [-10.038, 3.86, 30.681], [-8.426, 1.021, 30.685], [-11.657, 4.79, 31.852], [-10.037, 1.955, 31.857], [-14.884, 4.789, 31.852], [-13.272, 1.957, 31.848], [-2.028, 4.788, 31.856], [-0.43, 1.958, 31.841], [-5.216, 4.785, 31.878], [-3.622, 1.956, 31.854], [-8.424, 4.785, 31.868], [-6.816, 1.953, 31.872], [-11.655, 2.908, 33.961], [-10.032, 5.743, 33.968], [-14.918, 2.911, 33.976], [-13.285, 5.758, 33.965], [-2.035, 2.92, 34.02], [-0.462, 5.786, 33.994], [-5.177, 2.919, 34.033], [-3.602, 5.794, 34.028], [-8.416, 2.909, 33.996], [-6.795, 5.768, 34.016]]}}], "notes_on_the_results": {"notes": ["the search could add or remove atoms at the chemical potentials given, as if from a reservoir, and the interface energy includes what that gained; had the two crystals been their only source, with pure elements left over or the alloy's proportions shifted, the same cells would give 1.11 J/m², or less if those elements reacted in turn"]}, "run_times": ["structure search with the learned potential PET-MAD, 3 runs (212 to 273 atoms): 1,082 to 1,392 s each on 16 vCPUs (AMD EPYC).", "r²SCAN relaxation in our DFT code, 2 runs (243 to 273 atoms): 544 to 1,468 s each on 60 vCPUs (AMD EPYC, Intel Xeon).", "r²SCAN single point in our DFT code (243 atoms): 607 s on 60 vCPUs (AMD EPYC).", "r²SCAN relaxation in our DFT code (212 atoms): 507 s on 16 vCPUs (AMD EPYC).", "r²SCAN single point in our DFT code, 2 runs (212 to 273 atoms): 179 to 327 s each on 60 vCPUs (AMD EPYC)."]}